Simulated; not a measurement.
{"formula": "C6H7CdI2NO", "space_group": "P-1", "property": "spin–orbit splittings at the band edges", "method": {"name": "r²SCAN with spin–orbit coupling", "program": "dft", "known_error": "In our tests on 11 semiconductors with no atom heavier than tellurium, r²SCAN's split-off energies were typically 5% under the measured ones (in Carrier and Wei, arXiv:cond-mat/0403409), while its gaps are usually too narrow, and its spin splittings have had only one test against measurement (Sakano et al., arXiv:1205.3005)."}, "notes": ["The bands, and so the gap, were made self-consistent with spin–orbit coupling, with no atom moved.", "The crystal has an inversion, which with time reversal keeps every level twofold, so no band's spins are split.", "Coordinates of k are in the reciprocal axes of the conventional cell.", "The remaining notes are on the crystal's structure and ground state.", "The gap in r²SCAN+rVV10 is typically 20 to 30% too narrow, by our tests.", "With spin–orbit coupling a gap in r²SCAN+rVV10 is usually too narrow, so it needn't be nearer the real one than the gap without."], "values": {"r²SCAN_gap_without_the_coupling_eV": 2.95, "r²SCAN_gap_with_the_coupling_eV": 2.8, "valence_top_at": "zone-boundary point k = (0.5, 0, −0.5)", "conduction_bottom_at": "zone-boundary point k = (0.5, −0.5, 0.5)", "valence_spin_splitting_meV": 0, "valence_spin_splitting_coefficient_α_eV_Å": 0, "conduction_spin_splitting_meV": 0, "conduction_spin_splitting_coefficient_α_eV_Å": 0}, "structure": {"cell": {"a": 6.904, "b": 8.358, "c": 9.89, "alpha": 104.16, "beta": 96.58, "gamma": 102.86}, "sites": [["N", "2i", 0.1543, 0.2837, 0.203], ["H", "2i", 0.1446, 0.1768, 0.3695], ["H", "2i", 0.1655, 0.3989, 0.0408], ["H", "2i", 0.2412, 0.8519, 0.4837], ["H", "2i", 0.2579, 0.4628, 0.5518], ["H", "2i", 0.2824, 0.6933, 0.2077], ["H", "2i", 0.3716, 0.7724, 0.6067], ["H", "2i", 0.4929, 0.8465, 0.4759], ["Cd", "2i", 0.2462, 0.038, 0.9258], ["C", "2i", 0.1781, 0.2969, 0.3428], ["C", "2i", 0.1897, 0.4236, 0.1549], ["C", "2i", 0.24, 0.456, 0.44], ["C", "2i", 0.2535, 0.5837, 0.2494], ["C", "2i", 0.2805, 0.6041, 0.3953], ["C", "2i", 0.3505, 0.7777, 0.4972], ["O", "2i", 0.0929, 0.1287, 0.1111], ["I", "2i", 0.1722, 0.1853, 0.7132], ["I", "2i", 0.3657, 0.7324, 0.9056]], "relaxed_in": "r²SCAN+rVV10", "starting_structure": "a measured one from the Crystallography Open Database"}, "ground_state": {"method": "r²SCAN+rVV10", "program": "dft", "energy_above_hull_meV_per_atom": 239, "magnetic_order": "none"}, "notes_on_the_results": {"notes": ["Without the coupling, neither edge is a threefold level that lies clear of the other bands, so no split-off energy is given."]}, "run_times": {"this_property": ["r²SCAN single point, 2 runs (36 atoms): 9 s (24 k-points) and 18 s (80 k-points) on 16 vCPUs (AMD EPYC).", "r²SCAN single point with band energies, 3 runs (36 atoms, 24 k-points): from 10 s (bands at 15 k-points) to 27 s (bands at 86 k-points) on 16 vCPUs (AMD EPYC), summing to 60 s.", "r²SCAN+SOC single point with band energies (36 atoms, 24 k-points, with a search for the band edges over many further k-points): 33 s on 16 vCPUs (AMD EPYC).", "Together these used 32 vCPU-minutes."]}}